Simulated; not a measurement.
{"formula": "Gd2YN3", "space_group": "P-3m1", "property": "Bader charges", "method": {"name": "r²SCAN, with Bader's analysis of the density", "program": "our DFT code", "known_error": "In our tests on over 100 crystals, our DFT code's and VASP's mean charges of an element differed by 0.01 e in the median, and by about 0.3 e at most, in perchlorates, where our DFT code's match a calculation with all the electrons."}, "notes": ["Sites are numbered by element in the order of the structure's list, and are given only where an element's atoms differ by 0.05 e or more.", "A Bader charge is not an oxidation state: in a salt it's usually smaller, and in an alloy it also counts how the atoms share the space.", "Our own script averages the atoms' charges, and gives any maximum of the density on a bond between two like atoms of a non-metal or metalloid to those atoms.", "Electrons between the atoms, as in an electride, count as an atom's unless the density has a maximum there.", "The remaining notes are on the crystal's structure and ground state.", "r²SCAN can choose the wrong magnetic order in a metal."], "caution": "The crystal's structure or ground state is in some doubt; see the notes after the results.", "values": {"mean_charges_e": {"Gd": 1.84, "Y": 1.97, "N": -1.89}, "charges_of_unlike_sites_e": {"N1": -1.84, "N2": -1.91}, "mean_basin_volumes_Å3": {"Gd": 15.1, "Y": 13.2, "N": 15.8}}, "structure": {"cell": {"a": 3.499, "c": 8.574}, "sites": [["Gd", "2d", "1/3", "2/3", 0.3319], ["Y", "1a", 0, 0, 0], ["N", "1b", 0, 0, 0.5], ["N", "2d", "1/3", "2/3", 0.8361]], "relaxed_in": "r²SCAN", "starting_structure": "a calculated one from the Open Quantum Materials Database"}, "ground_state": {"method": "r²SCAN", "program": "our DFT code", "energy_above_hull_meV_per_atom": 3, "magnetic_order": "ferromagnetic", "kind_of_order_is_decided_in_this_method": false}, "notes_on_the_results": {"notes": ["The remaining notes are on the crystal's structure and ground state.", "The magnetic order is undecided, since the lowest states are too close to rank with confidence.", "The gap depends on the order: in r²SCAN and on the same k-points, another state, with opposed spins and no net moment, has a gap of 0.27 eV.", "The ground state's bands, in r²SCAN, touch or overlap only slightly, and that functional can close a real gap."]}, "run_times": {"this_property": ["Our DFT code, r²SCAN single point with Bader charges (6 atoms, 1,152 k-points, spin-polarised): 53 s on 4 vCPUs (Intel Xeon)."]}}